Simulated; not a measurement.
{"formula": "VS2Br2", "space_group": "P-1", "property": "magnetic ground state among collinear orders", "method": {"name": "r²SCAN+rVV10", "program": "dft", "known_error": "On insulators without a U in our tests, it told rightly whether a magnet has a net moment or is an antiferromagnet in 124 of 135, missed measured ordered moments by 0.4 μB on average, and gave an order to 9 of 22 that really have none. Its competing phases and elements may have used any of our builds. Put on one zero, their energies agreed within 0.13 meV per atom in nine of ten, but about one magnetic run in fifty ended in another state."}, "notes": ["The moments are spins alone, and a site's is that within a sphere whose radius is about 0.4 of its atom's shortest bond.", "Without a U, the gap in r²SCAN+rVV10 of a compound with moments on an open d shell can be several times too narrow."], "caution": "Some of these results are doubtful; see the notes after them.", "values": {"magnetic_order": "antiferromagnetic", "kind_of_order_is_decided_in_this_method": true, "net_moment_μB_per_formula_unit": 0.0, "site_moments_μB": {"V": [1.07, -1.07]}, "list_of_orders": [{"order": "spins opposed in all of the V–V pairs at 3.00 Å, all at 4.16 Å, all at 4.19 Å, none at 6.47 Å and none at 6.50 Å", "energy_meV_per_magnetic_atom": -116}, {"order": "spins opposed in all of the V–V pairs at 3.00 Å, none at 4.16 Å, none at 4.19 Å, 1/3 at 6.47 Å and all at 6.50 Å", "energy_meV_per_magnetic_atom": -116}, {"order": "the ground state's order (spins opposed in all of the V–V pairs at 3.00 Å, all at 4.16 Å, all at 4.19 Å, 1/3 at 6.47 Å and none at 6.50 Å)", "energy_meV_per_magnetic_atom": -115}, {"order": "spins opposed in all of the V–V pairs at 3.00 Å, none at 4.16 Å, all at 4.19 Å, all at 6.47 Å and half at 6.50 Å", "energy_meV_per_magnetic_atom": -115}, {"order": "parallel spins", "energy_meV_per_magnetic_atom": 0}]}, "structure": {"cell": {"a": 6.498, "b": 6.508, "c": 7.081, "alpha": 88.58, "beta": 112.66, "gamma": 120.31}, "sites": [["V", "2i", 0.1347, 0.3681, 0.0013], ["S", "2i", 0.1455, 0.5602, 0.297], ["S", "2i", 0.2012, 0.7363, 0.883], ["Br", "2i", 0.2397, 0.0829, 0.2343], ["Br", "2i", 0.3453, 0.3282, 0.7662]], "relaxed_in": "r²SCAN+rVV10", "starting_structure": "a calculated one, made by putting other elements into a structure from the Materials Project or the Crystallography Open Database and relaxing it with the learned potential PET-OMat"}, "ground_state": {"method": "r²SCAN+rVV10", "program": "dft", "energy_above_hull_meV_per_atom": 26}, "notes_on_the_results": {"notes": ["By their coarse meshes of k-points, the list's energies can be several meV off.", "Spins are opposed in all of the V–V pairs at 3.00 Å and in all at 4.16 Å. The spins form alternating (1 −1 0) layers, 2.5 to 2.9 Å apart.", "No state is clearly lower than this one, of those found from 30 collinear starts. The list's distances and energies, per V, are from rougher runs with fewer k-points, on one structure close to the final one. With the two compared states relaxed and with the full k-points, this state lies 63 meV per V below parallel spins. The list leaves out further states, from −114 up."]}}